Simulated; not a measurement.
{"formula": "Sc6Sn2P", "space_group": "P-62m", "property": "magnetic moments under pressure", "method": {"name": "r²SCAN, from cells of slightly less and more volume with the shape and atoms relaxed, at 0 K", "program": "dft", "known_error": "In our tests of r²SCAN on three strongly magnetic metals, the net moment's fall with pressure was within 12% of the measured one in two of them, but three times too small in YFe₂, and in 29 crystals whose d ln m/d ln V was 1 or more, another meta-GGA found no magnetic order in half, and typically differed by a factor of two in the rest."}, "notes": ["The values leave out spin–orbit coupling.", "The remaining notes are on the crystal's structure and ground state.", "r²SCAN can give a metal moments that are too large, or that the real one lacks, and can choose the wrong order."], "caution": "Some of these results are doubtful; see the notes after them.", "values": {"log_moment_slope_with_log_volume": 1.76, "hydrostatic_bulk_modulus_GPa": 80.2}, "structure": {"cell": {"a": 7.666, "c": 3.861}, "sites": [["Sc", "3f", 0.2444, 0, 0], ["Sc", "3g", 0.6054, 0, 0.5], ["Sn", "2c", "1/3", "2/3", 0], ["P", "1b", 0, 0, 0.5]], "relaxed_in": "r²SCAN", "starting_structure": "a calculated one from the Alexandria database"}, "ground_state": {"method": "r²SCAN", "program": "dft", "energy_above_hull_meV_per_atom": 32, "magnetic_order": "ferromagnetic"}, "notes_on_the_results": {"notes": ["With 2% less and more volume (steps of 0.02 in ln V), and the shape and atoms relaxed, in the same magnetic order, the pressure changes by +1.67 and −1.54 GPa, which is a bulk modulus of 80.2 GPa. Each 1% of volume changes a by 0.26% and c by 0.47%.", "The integral of the spin density's size, which is 0.49 μB per atom, changes by −3.60% when squeezed and by +3.42% when stretched, so d ln m/d ln V is 1.76. The net moment changes by −0.139 and +0.131 μB per formula unit.", "Its elastic constants didn't settle whether the structure is mechanically stable, and these results are for it with its symmetry kept."]}, "run_times": {"this_property": ["r²SCAN relaxation in a fixed cell, 7 runs (9 atoms, 637 k-points, spin-polarised): from 24 s (2 steps) to 37 s (3 steps) on 16 vCPUs (AMD EPYC), summing to 3.4 min."]}}